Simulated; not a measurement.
{"material": "amorphous SiO₂/largely crystalline HfO₂ with an oxide layer of U, at 3.6×10¹⁴ cations/cm²", "family": "thinner and thicker dipole layers between amorphous silica and largely crystalline hafnia", "design": {"dopant": "U", "codopant": null, "share": 50, "cations": 4}, "added_cations_1e14_per_cm2": {"U": 3.63}, "method": "Learned potentials made this structure. NEP89 quenched the two films, and PET-MAD relaxed them, and then, with every mass set to 25 u, melted the middle of the stack at 5000 K, held it at 3200 K for 4.5 ps, cooled it to 1400 K in 9 ps and then to 100 K, and relaxed it. r²SCAN at 500 eV (PAW, Γ point, dipole correction) then relaxed it for up to 12 steps, towards 0.12 eV/Å. Atoms tagged 0 stayed where the potentials put them, and those tagged 2 moved as one body. The undoped stacks' and crystalline oxides' values were calculated beforehand in the DFT code, with the same PAW files. A threshold shift is the vacuum step of a blank, which is the same stack with a layer of HfO₂, less this stack's. The blank's layer has as many cations as this one. What HSE06 adds to the blank is taken from a blank with eight. No cell was tested for whether bonds still join the silica to the hafnia.", "check_against_measurements": "At this dose the method failed its check. With La, Al and Y, mean shifts from the blank were 0.165 V off, where predicting no shift gives 0.166, though the three came out in the measured order. From the stack with no layer, which wasn't the check's zero, they were 0.05 V off. The measured values were interpolated or scaled from other doses, and the other elements and quantities are unchecked at this one. No measured shift was compared for U.", "limits": "There is no silicon channel, gate metal or fixed charge, and the layer was put at the interface by hand. The potentials have no explicit long-range electrostatics. PET-MAD's energies favour large dipoles more than r²SCAN's do, so it probably exaggerates differences between layers. The slab's free faces can set its gap. The melt's height is fixed by an assumed volume for each oxide, which the added thickness mostly repeats.", "note": "This is one small glass. Its step scatters from glass to glass by 0.6 to 1.2 V, depending on the layer, so only the mean of many is a prediction. A state's shares are as the DFT code divides it among the atoms, and another division would give other shares.", "zero_of_the_shifts": "The blank only adds HfO₂ to HfO₂, which should shift nothing, yet its vacuum step lies 0.21 ± 0.05 V from that of the stack with no layer, for an unknown cause. So the zero of these shifts is unsure by about that much, and those from the blank were mostly more negative than the measured ones.", "threshold_shift_of_all_cells_V": {"mean": -0.295, "standard_error": 0.068, "cells": 122, "mean_from_the_stack_with_no_layer": -0.094}, "r2SCAN": {"vacuum_step_hafnia_less_silica_eV": -2.623, "slab_gap_eV": 1.13, "highest_filled_state_shares": {"O": 0.94, "Si": 0.04, "Hf": 0.01, "U": 0.0}, "lowest_empty_state_shares": {"O": 0.1, "Si": 0.0, "Hf": 0.01, "U": 0.89}, "threshold_shift_V": 1.862, "largest_force_left_eV_per_angstrom": 0.06, "dopants": {"U": {"effective_coordination_number": 4.95, "oxygen_bond_angstrom": 2.051, "share_of_its_oxygens_on_Si": 0.05, "share_of_its_oxygens_on_Hf": 0.86}}, "Si_O_Si_bridges": 44, "oxygens_on_one_Si": 8, "O_O_bonds": 0}, "structure_from_the_learned_potentials": {"cell_angstrom": [10.5, 10.5, 29.0], "elements": "O Si O O O Si Si Si Si O O Si O O Si O O Si O O O Si O O O O O Si Si Si O O O O O Si O Si O Si O O O Si Si O O O Si Si O O Si O Si O O O O O O Si O O Si O O O O O O Si Hf O O Hf O Hf O Hf O O Hf O Hf O O O O O Hf Hf Hf O O Hf O O O Hf O Hf O Hf O O O O Hf Hf Hf Hf O Hf O O O Hf O O O O O Hf O Hf O O O O Hf O O O O Hf O O O O O Hf O O O O O O U U O O O U O O O U O O", "tags": "0001011010000111101011011110001101000101110000011001111010000110010101112222112111222211111122212211222211112211122221122121221111122111212222111111111111111111", "positions_angstrom": [[9.705, 2.914, 5.517], [5.353, 4.503, 6.927], [2.316, 9.972, 6.041], [6.236, 3.323, 10.647], [0.91, 6.389, 7.857], [9.062, 7.742, 12.37], [5.605, 9.169, 11.186], [0.956, 6.766, 6.258], [1.385, 7.125, 11.843], [6.154, 0.969, 8.123], [7.594, 1.298, 5.955], [10.492, 2.656, 8.667], [0.578, 3.699, 7.571], [6.183, 8.339, 9.906], [4.753, 2.589, 11.096], [1.496, 7.3, 10.216], [2.056, 10.234, 10.548], [9.18, 1.547, 6.293], [5.62, 0.077, 10.428], [6.654, 5.392, 6.548], [1.228, 3.613, 11.953], [2.69, 9.663, 11.922], [1.204, 1.643, 9.045], [2.83, 0.305, 13.072], [10.395, 6.807, 12.363], [4.375, 9.316, 14.49], [9.059, 3.541, 12.449], [7.882, 5.614, 7.554], [3.874, 9.891, 6.578], [2.011, 6.292, 9.043], [1.767, 8.508, 12.558], [6.484, 5.962, 10.394], [5.508, 2.968, 6.41], [2.388, 5.908, 12.194], [10.183, 0.298, 5.944], [0.75, 9.684, 6.507], [4.953, 0.424, 5.875], [7.336, 7.242, 9.802], [9.308, 1.839, 7.892], [2.388, 4.526, 11.355], [9.924, 10.347, 10.16], [3.807, 3.817, 11.492], [0.666, 5.363, 5.435], [6.073, 1.426, 6.557], [3.725, 6.947, 6.74], [9.153, 5.271, 6.709], [5.13, 4.514, 8.548], [2.16, 4.853, 9.758], [10.303, 2.926, 11.67], [10.303, 4.247, 6.25], [4.221, 5.457, 6.283], [9.955, 3.2, 10.075], [0.887, 0.091, 9.492], [5.344, 1.867, 12.374], [6.336, 4.569, 9.635], [3.804, 10.355, 8.142], [9.113, 5.076, 15.796], [2.442, 7.147, 5.804], [4.506, 8.368, 6.503], [0.769, 9.697, 8.14], [0.193, 8.203, 6.041], [3.507, 0.183, 14.552], [8.015, 0.97, 11.772], [7.91, 7.113, 8.204], [4.909, 0.551, 9.092], [4.049, 8.881, 11.502], [7.689, 4.542, 8.775], [4.178, 1.884, 9.752], [3.37, 6.848, 8.337], [7.406, 2.011, 14.533], [8.51, 7.544, 10.84], [9.419, 0.218, 11.672], [0.896, 6.51, 23.127], [0.888, 2.508, 21.559], [0.896, 5.033, 21.743], [4.394, 1.256, 23.139], [9.563, 10.047, 16.004], [6.24, 8.84, 14.53], [2.646, 5.36, 23.559], [4.407, 2.417, 19.431], [2.772, 1.197, 19.326], [9.653, 8.838, 19.888], [6.143, 3.919, 22.033], [6.146, 0.108, 23.565], [0.892, 1.253, 23.138], [7.892, 10.287, 21.744], [6.109, 8.957, 19.871], [4.506, 6.474, 17.735], [2.612, 3.643, 19.898], [2.575, 0.107, 15.871], [0.947, 2.528, 19.39], [4.411, 7.725, 19.393], [7.894, 6.509, 23.129], [4.39, 7.757, 21.551], [0.894, 10.288, 21.737], [2.546, 10.356, 17.816], [2.643, 2.55, 23.513], [7.889, 2.51, 21.553], [8.142, 7.221, 13.604], [7.242, 2.664, 12.568], [6.146, 7.799, 23.507], [7.893, 1.258, 23.137], [4.395, 10.284, 21.75], [2.644, 3.918, 22.037], [2.61, 6.343, 19.433], [0.027, 1.357, 12.097], [9.664, 3.51, 19.935], [0.933, 9.191, 17.956], [6.144, 9.171, 22.035], [9.643, 9.174, 22.023], [6.133, 10.295, 18.188], [6.115, 5.089, 18.137], [4.437, 1.526, 14.822], [4.394, 6.504, 23.134], [2.638, 7.802, 23.504], [9.636, 2.554, 23.515], [7.89, 7.759, 21.544], [0.85, 7.757, 19.389], [6.106, 7.048, 15.246], [9.645, 5.364, 23.557], [4.393, 5.033, 21.744], [9.61, 6.347, 19.482], [9.644, 7.805, 23.494], [7.357, 5.62, 14.69], [4.39, 2.506, 21.554], [2.642, 9.17, 22.029], [0.8, 6.576, 17.589], [4.412, 3.922, 18.069], [6.687, 4.462, 13.36], [0.84, 1.285, 17.735], [7.866, 7.669, 19.418], [9.645, 0.11, 23.555], [6.144, 5.358, 23.557], [2.619, 8.845, 19.88], [6.162, 3.736, 19.869], [7.848, 2.457, 19.455], [2.639, 0.108, 23.558], [7.838, 9.179, 18.041], [7.893, 5.037, 21.742], [0.896, 7.759, 21.54], [6.141, 2.55, 23.508], [9.642, 3.921, 22.038], [6.147, 6.476, 19.655], [4.347, 9.276, 17.998], [9.486, 1.006, 19.436], [7.928, 3.974, 18.104], [6.426, 9.06, 12.55], [6.366, 10.324, 15.993], [2.681, 5.276, 17.746], [9.585, 0.052, 17.715], [4.849, 1.427, 17.532], [7.772, 6.476, 17.681], [9.415, 9.332, 12.54], [6.07, 2.046, 15.916], [6.293, 4.208, 16.128], [6.127, 1.179, 19.702], [2.678, 4.715, 16.05], [9.554, 5.296, 17.693], [7.648, 1.389, 17.629], [0.795, 4.0, 17.956]]}, "structure_after_r2SCAN": {"cell_angstrom": [10.5, 10.5, 29.0], "elements": "O Si O O O Si Si Si Si O O Si O O Si O O Si O O O Si O O O O O Si Si Si O O O O O Si O Si O Si O O O Si Si O O O Si Si O O Si O Si O O O O O O Si O O Si O O O O O O Si Hf O O Hf O Hf O Hf O O Hf O Hf O O O O O Hf Hf Hf O O Hf O O O Hf O Hf O Hf O O O O Hf Hf Hf Hf O Hf O O O Hf O O O O O Hf O Hf O O O O Hf O O O O Hf O O O O O Hf O O O O O O U U O O O U O O O U O O", "tags": "0001011010000111101011011110001101000101110000011001111010000110010101112222112111222211111122212211222211112211122221122121221111122111212222111111111111111111", "positions_angstrom": [[9.705, 2.914, 5.517], [5.353, 4.503, 6.927], [2.316, 9.972, 6.041], [6.264, 3.328, 10.61], [0.91, 6.389, 7.857], [9.024, 7.75, 12.359], [5.548, 9.06, 11.09], [0.956, 6.766, 6.258], [1.329, 7.088, 11.836], [6.154, 0.969, 8.123], [7.594, 1.298, 5.955], [10.492, 2.656, 8.667], [0.578, 3.699, 7.571], [6.167, 8.345, 9.77], [4.767, 2.618, 11.081], [1.454, 7.274, 10.221], [2.1, 10.204, 10.5], [9.18, 1.547, 6.293], [5.504, 0.03, 10.469], [6.654, 5.392, 6.548], [1.316, 3.514, 11.932], [2.708, 9.549, 11.835], [1.204, 1.643, 9.045], [2.95, 0.168, 12.991], [10.338, 6.793, 12.37], [4.452, 9.044, 14.376], [9.136, 3.507, 12.487], [7.882, 5.614, 7.554], [3.874, 9.891, 6.578], [2.011, 6.292, 9.043], [1.726, 8.479, 12.53], [6.474, 5.986, 10.382], [5.508, 2.968, 6.41], [2.326, 5.874, 12.216], [10.183, 0.298, 5.944], [0.75, 9.684, 6.507], [4.953, 0.424, 5.875], [7.33, 7.256, 9.764], [9.308, 1.839, 7.892], [2.411, 4.513, 11.342], [9.966, 10.308, 10.171], [3.869, 3.883, 11.474], [0.666, 5.363, 5.435], [6.073, 1.426, 6.557], [3.725, 6.947, 6.74], [9.153, 5.271, 6.709], [5.13, 4.514, 8.548], [2.164, 4.851, 9.759], [10.364, 2.881, 11.676], [10.303, 4.247, 6.25], [4.221, 5.457, 6.283], [9.97, 3.179, 10.097], [0.91, 0.085, 9.474], [5.368, 1.917, 12.368], [6.333, 4.595, 9.617], [3.804, 10.355, 8.142], [9.193, 4.821, 15.746], [2.442, 7.147, 5.804], [4.506, 8.368, 6.503], [0.769, 9.697, 8.14], [0.193, 8.203, 6.041], [3.61, -0.088, 14.448], [8.034, 0.965, 11.679], [7.91, 7.113, 8.204], [4.909, 0.551, 9.092], [4.012, 8.68, 11.404], [7.689, 4.542, 8.775], [4.204, 1.908, 9.744], [3.37, 6.848, 8.337], [7.461, 1.91, 14.405], [8.47, 7.565, 10.841], [9.435, 0.196, 11.655], [0.869, 6.241, 22.93], [0.86, 2.239, 21.362], [0.869, 4.764, 21.547], [4.367, 0.987, 22.943], [9.535, 9.679, 15.927], [6.343, 8.584, 14.385], [2.618, 5.09, 23.363], [4.414, 2.115, 19.252], [2.79, 0.9, 19.105], [9.638, 8.596, 19.649], [6.116, 3.65, 21.836], [6.119, -0.161, 23.369], [0.865, 0.984, 22.942], [7.865, 10.017, 21.548], [6.092, 8.658, 19.692], [4.441, 6.129, 17.571], [2.578, 3.356, 19.68], [2.667, -0.16, 15.764], [0.915, 2.131, 19.204], [4.371, 7.416, 19.202], [7.867, 6.24, 22.933], [4.363, 7.488, 21.355], [0.867, 10.019, 21.541], [2.516, 9.975, 17.668], [2.616, 2.281, 23.317], [7.862, 2.24, 21.357], [8.111, 7.233, 13.627], [7.294, 2.67, 12.426], [6.119, 7.53, 23.31], [7.866, 0.988, 22.941], [4.368, 10.015, 21.554], [2.617, 3.648, 21.841], [2.589, 6.085, 19.295], [0.044, 1.311, 12.12], [9.643, 3.328, 19.679], [0.926, 8.744, 17.716], [6.116, 8.902, 21.838], [9.616, 8.905, 21.827], [6.144, 9.965, 18.006], [6.071, 4.778, 17.946], [4.579, 1.227, 14.749], [4.367, 6.235, 22.938], [2.61, 7.533, 23.308], [9.609, 2.284, 23.319], [7.862, 7.49, 21.348], [0.842, 7.382, 19.215], [6.156, 6.858, 15.254], [9.618, 5.095, 23.361], [4.366, 4.764, 21.548], [9.582, 6.079, 19.377], [9.617, 7.535, 23.298], [7.422, 5.476, 14.665], [4.363, 2.236, 21.358], [2.615, 8.901, 21.833], [0.752, 6.11, 17.484], [4.385, 3.59, 17.856], [6.748, 4.462, 13.256], [0.816, 0.836, 17.582], [7.82, 7.321, 19.25], [9.618, -0.16, 23.358], [6.117, 5.088, 23.361], [2.586, 8.595, 19.67], [6.14, 3.441, 19.677], [7.843, 2.085, 19.29], [2.612, -0.162, 23.362], [7.796, 8.77, 17.831], [7.866, 4.767, 21.545], [0.869, 7.489, 21.344], [6.114, 2.281, 23.312], [9.615, 3.652, 21.842], [6.096, 6.179, 19.476], [4.359, 8.973, 17.808], [9.566, 0.796, 19.366], [7.852, 3.507, 17.851], [6.419, 8.909, 12.419], [6.468, 10.109, 15.807], [2.647, 4.884, 17.612], [9.593, -0.404, 17.666], [5.008, 1.2, 17.373], [7.782, 6.053, 17.574], [9.369, 9.333, 12.56], [6.195, 1.808, 15.792], [6.298, 4.011, 15.955], [6.122, 0.853, 19.554], [2.656, 4.421, 15.895], [9.538, 4.821, 17.662], [7.747, 0.94, 17.538], [0.788, 3.544, 17.725]]}, "run_times": ["melt and quench of 2 cells with the learned potential PET-MAD, 64 runs (160 atoms): 1,976 to 4,891 s each on 4 vCPUs (AMD EPYC, Intel Xeon).", "r²SCAN relaxation, 128 runs (160 atoms): 357 to 4,882 s each on 16 vCPUs (AMD EPYC, Intel Xeon).", "HSE06 single point, 4 runs (160 atoms): 571 to 777 s each on 16 vCPUs (AMD EPYC)."]}